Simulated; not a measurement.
{"formula": "Ca2LaNi3Pt6", "space_group": "R-3m", "property": "magnetic ground state among collinear orders", "method": {"name": "r²SCAN", "program": "dft", "known_error": "On metals of V to Ni other than oxides and halides in our tests, it told rightly whether a magnet has a net moment or is an antiferromagnet in 82 of 96, made strong magnets' net moments 14% too large on average, and gave moments to 13 of 22 that have no magnetic order. Its competing phases and elements may have used any of our builds. Put on one zero, their energies agreed within 0.13 meV per atom in nine of ten, but about one magnetic run in fifty ended in another state."}, "notes": ["The moments are spins alone, and a site's is that within a sphere whose radius is about 0.4 of its atom's shortest bond.", "A label such as Ni1 counts that element's sites, in the structure's order.", "The values with spin–orbit coupling rest on a further run, with no atom moved and the spins started along c. All the others leave it out.", "Moments that are too large can reverse the polarisation's sign, as they do in iron.", "In our tests r²SCAN made most magnetic metals' net moments too large, a few by over half. A weak moment can be several times too large, and even a large one may not be real."], "caution": "Some of these results are doubtful; see the notes after them.", "structure": {"cell": {"a": 5.383, "c": 24.789}, "sites": [["Ca", "6c", 0, 0, 0.1429], ["La", "3a", 0, 0, 0], ["Ni", "3b", 0, 0, 0.5], ["Ni", "6c", 0, 0, 0.3328], ["Pt", "18h", 0.1667, 0.8333, 0.251]], "relaxed_in": "r²SCAN", "starting_structure": "a calculated one from the Open Quantum Materials Database"}, "values": {"magnetic_order": "ferromagnetic", "kind_of_order_is_decided_in_this_method": true, "net_moment_μB_per_formula_unit": 1.59, "magnetisation_T": 0.089, "site_moments_μB": {"La": -0.04, "Ni1": 0.35, "Ni2": 0.51, "Pt": 0.09}, "spin_polarisation_at_fermi_level_percent": -14, "with_spin_orbit": {"sizes_of_spin_moments_μB": {"Ni": {"from": 0.33, "to": 0.51}}, "net_spin_moment_μB_per_formula_unit": 1.64}, "without_it_on_the_same_k_points": {"sizes_of_spin_moments_μB": {"Ni": {"from": 0.4, "to": 0.55}}, "net_spin_moment_μB_per_formula_unit": 1.86}, "list_of_orders": [{"order": "parallel spins", "energy_meV_per_magnetic_atom": 0}, {"order": "spins opposed in all of the Ni2–Ni2 pairs at 3.11 Å (0.4 μB on only 2/3 of the Ni)", "energy_meV_per_magnetic_atom": 12.4}, {"order": "spins opposed in 2/3 of the Ni2–Ni2 pairs at 3.11 Å (0.3 μB on only 2/3 of the Ni)", "energy_meV_per_magnetic_atom": 14.6}, {"order": "another order (0.2 μB on only 1/3 of the Ni)", "energy_meV_per_magnetic_atom": 17.1}]}, "ground_state": {"method": "r²SCAN", "program": "dft", "energy_above_hull_meV_per_atom": 30}, "notes_on_the_results": {"notes": ["By their coarse meshes of k-points, the list's energies can be several meV off.", "The polarisation is averaged over about 0.1 eV, and is negative since it favours the minority spin.", "This is the lowest state found from 12 collinear starts. The list's distances and energies, per Ni, are from rougher runs with fewer k-points, on the structure relaxed from parallel spins. With the two compared states relaxed and with the full k-points, the best other state lies 11.6 meV per Ni higher. The list leaves out the state without moments, which lies at +17.3."]}}